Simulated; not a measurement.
{"formula": "CuFe2S3", "space_group": "Pnma", "property": "the elastic constants, and the bulk, shear and Young's moduli", "method": {"name": "small strains, starting from the crystal as relaxed in r²SCAN+rVV10", "program": "our DFT code", "run_in": "r²SCAN+rVV10", "as_run": ["Our DFT code strained the relaxed crystal, in r²SCAN+rVV10."], "in_general": "The cell is strained slightly along each independent direction, its atoms are relaxed, and the elastic constants are read from the stresses, in the ground state's own method and magnetic order. The moduli are Hill's means for a dense polycrystal at 0 K. They say how a perfect crystal gives at first, and nothing of when it yields or breaks. Our DFT code, VASP or ABINIT gives the forces and stresses, and our own scripts fit the constants to them. Outside our DFT code they also relax the atoms, and they correct VASP's stress for its cutoff."}, "notes": ["Our DFT code strained the relaxed crystal, in r²SCAN+rVV10."], "structure": {"cell": {"a": 6.191, "b": 10.968, "c": 6.396}, "sites": [["Cu", "4c", 0.116, 0.25, 0.0807], ["Fe", "8d", 0.1299, 0.0859, 0.5838], ["S", "4c", 0.2514, 0.25, 0.4097], ["S", "8d", 0.2394, 0.585, 0.4117]], "relaxed_in": "r²SCAN+rVV10", "starting_structure": "a measured one from the Crystallography Open Database"}, "values": {"bulk_modulus_in_GPa": 73, "shear_modulus_in_GPa": 25, "Young's_modulus_in_GPa": 67}, "notes_on_the_results": {"notes": ["Elastic constants in GPa (atoms relaxed under strains of about 1%, x along a and y in the plane of a and b): C₁₁ = 116, C₁₂ = 49.2, C₁₃ = 51.0, C₂₂ = 110, C₂₃ = 58.0, C₃₃ = 112, C₄₄ = 25.3, C₅₅ = 22.9, C₆₆ = 18.6.", "A polycrystal, by Hill's mean: bulk modulus 72.6 GPa, shear modulus 24.9 GPa, Young's modulus 67.0 GPa, Poisson's ratio 0.35."]}, "run_times": {"this_calculation": ["Our DFT code, r²SCAN+rVV10 relaxation in a fixed cell for the elastic constants, 7 runs (24 atoms, 120 k-points, spin-polarised): from 36 s (2 steps) to 4.8 min (4 steps) on 16 vCPUs, summing to 16 min."]}}